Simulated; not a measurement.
{"formula": "Mg(N3)2·6H2O", "space_group": "Fmmm", "property": "electric field gradients and quadrupole couplings", "method": {"name": "r²SCAN+rVV10", "program": "dft", "known_error": "In our tests on 74 crystals, 83 quadrupole couplings of various elements lay typically 10% from the measured ones, and within 25% four times in five, though small ones can be far off."}, "notes": ["The gradients are for atoms at rest. Vzz is the tensor's principal value of largest size. A coupling is the size of eQVzz/h, for the isotope's tabulated quadrupole moment Q (Stone, IAEA, INDC(NDS)-0833, 2021). A site's number counts its element's sites in the structure's order.", "Our tests had no ²H, and no ¹⁴N in a molecule. Where water or a CH₃, NH₃ or NH₄ group turns, a measured coupling is an average, and can be far smaller.", "The remaining notes are on the crystal's structure and ground state.", "r²SCAN makes azides too stable beside N₂. So an azide can seem stable though the real one would release energy by giving off N₂.", "In a crystal of molecules, the gap in r²SCAN+rVV10 was typically 35 to 45% narrower than by G₀W₀ in our tests."], "values": {"sites": {"Mg": {"Vzz_1e21_V_per_m2": -0.51, "asymmetry": 0.16, "isotope": "25Mg", "quadrupole_coupling_size_MHz": 2.47, "highest_NQR_line_MHz": 0.738}, "O1": {"Vzz_1e21_V_per_m2": -14.3, "asymmetry": 0.71, "isotope": "17O", "quadrupole_coupling_size_MHz": 8.83, "highest_NQR_line_MHz": 2.45}, "O2": {"Vzz_1e21_V_per_m2": -15.1, "asymmetry": 0.71, "isotope": "17O", "quadrupole_coupling_size_MHz": 9.36, "highest_NQR_line_MHz": 2.6}, "N1": {"Vzz_1e21_V_per_m2": -1.24, "asymmetry": 0.11, "Vzz_axis": "towards a neighbouring N", "isotope": "14N", "quadrupole_coupling_size_MHz": 0.612, "highest_NQR_line_MHz": 0.477}, "N2": {"Vzz_1e21_V_per_m2": 4.28, "asymmetry": 0.07, "Vzz_axis": "towards a neighbouring N", "isotope": "14N", "quadrupole_coupling_size_MHz": 2.11, "highest_NQR_line_MHz": 1.62}, "H1": {"Vzz_1e21_V_per_m2": 3.44, "asymmetry": 0.15, "isotope": "2H", "quadrupole_coupling_size_MHz": 0.238, "highest_NQR_line_MHz": 0.187}, "H2": {"Vzz_1e21_V_per_m2": 3.71, "asymmetry": 0.14, "isotope": "2H", "quadrupole_coupling_size_MHz": 0.256, "highest_NQR_line_MHz": 0.201}}}, "structure": {"cell": {"a": 6.252, "b": 11.356, "c": 13.078}, "sites": [["Mg", "4a", 0, 0, 0], ["O", "8h", 0, 0.178, 0], ["O", "16n", 0.2278, 0, 0.1159], ["N", "8c", 0, 0.25, 0.25], ["N", "16m", 0, 0.1896, 0.3226], ["H", "16m", 0, 0.2291, 0.0604], ["H", "32p", 0.192, 0.0685, 0.3608]], "relaxed_in": "r²SCAN+rVV10", "starting_structure": "a calculated one from the Materials Project"}, "ground_state": {"method": "r²SCAN+rVV10", "program": "dft", "energy_above_hull_meV_per_atom": 152, "magnetic_order": "none"}, "notes_on_the_results": {"notes": ["By Löwdin's projections, N1's p orbital along the axis of Vzz holds 1.12 electrons, and the two across it 1.20 each on average; N2's p orbital along the axis of Vzz holds 1.17 electrons, and the two across it 1.34 each on average. These counts move charge from anions to cations, so they compare only between sites with like neighbours, and to about 0.03 electron. In our tests an imbalance of under 0.2 electron followed the gradient poorly."]}, "run_times": {"this_property": ["r²SCAN+rVV10 single point with electric field gradients (25 atoms, 192 k-points): 5 s on 16 vCPUs (AMD EPYC).", "r²SCAN+rVV10 single point (25 atoms, 192 k-points): 7 s on 16 vCPUs (AMD EPYC).", "Together these used 3.2 vCPU-minutes."]}}